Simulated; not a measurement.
{"formula": "Ca3Al2N4", "space_group": "C2/c", "property": "relaxed structure and formation energy", "method": {"name": "r²SCAN", "program": "dft", "known_error": "On compounds other than oxides and halides in our tests, it missed measured formation enthalpies by 0.06 eV per atom and volumes by 1.6% on average. Its competing phases and elements may have used one too. Put on one zero, their energies agreed within 0.13 meV per atom in nine of ten, but about one magnetic run in fifty ended in another state."}, "notes": ["A learned potential took the relaxation's first steps, and DFT finished it. No distortion of lower symmetry was looked for, except any that an order of spins or orbitals brings, so the crystal may be unstable against one.", "The hull is built from a list of measured and predicted phases of these elements, in the same method. Most of those were relaxed by a learned potential and then loosely by DFT, which in a few left the potential's cell as it was.", "A label such as Ca1 counts that element's sites, in the structure's order.", "The formation energy is relative to fcc Ca, fcc Al and N₂ molecules.", "The gap in r²SCAN is typically 20 to 30% too narrow, by our tests."], "structure": {"cell": {"a": 10.553, "b": 8.23, "c": 5.495, "beta": 92.14}, "sites": [["Ca", "4e", 0, 0.1014, 0.25], ["Ca", "8f", 0.1157, 0.362, 0.546], ["Al", "8f", 0.2047, 0.1187, 0.912], ["N", "8f", 0.1221, 0.319, 0.0194], ["N", "8f", 0.1632, 0.0734, 0.5817]], "relaxed_in": "r²SCAN", "before_relaxation": {"source": "a measured one from the Crystallography Open Database", "space_group": "C2/c", "cell": {"a": 10.606, "b": 8.26, "c": 5.517, "beta": 92.1}, "sites": [["Ca", "4e", 0, 0.1013, 0.25], ["Ca", "8f", 0.1157, 0.3625, 0.5441], ["Al", "8f", 0.2045, 0.1189, 0.9123], ["N", "8f", 0.1225, 0.3198, 0.0219], ["N", "8f", 0.1627, 0.0725, 0.5822]]}}, "values": {"formation_energy_eV_per_atom": -1.334, "energy_above_hull_meV_per_atom": 0, "cohesive_energy_eV_per_atom": 4.96, "band_gap_eV": 2.96, "gap_is_direct": true, "least_direct_gap_eV": 2.96, "density_g_per_cm3": 3.21, "volume_Å3_per_atom": 13.25, "magnetic_order": "none", "dimensions_of_bonding": 3, "is_polar": false, "nearest_neighbours_Å": {"Al–N": 1.89, "Ca–N": 2.43}, "neighbours": {"Ca1": "6 N (2 at 2.45, 2 at 2.47 and 2 at 2.57 Å) [CaN₆ octahedron, angles 75 to 108°]", "Ca2": "6 N at 2.43 to 2.92 Å, 1 Al at 2.84 Å and 1 Ca at 2.93 Å [CaN₆ octahedron, uneven bonds, angles 72 to 108°]", "Al": "4 N at 1.89 to 1.97 Å and 1 Al at 2.54 Å [AlN₄ tetrahedron, angles 98 to 116°]", "N1": "2 Al at 1.92 and 1.97 Å (82° apart) and 5 Ca at 2.55 to 2.92 Å", "N2": "2 Al at 1.89 and 1.90 Å (126° apart) and 4 Ca at 2.43 to 2.52 Å"}, "lowest_mixture_of_other_formulas": [{"formula": "Ca3Al3N5", "space_group": "P-1", "share_of_atoms": 0.611, "formation_energy_eV_per_atom": -1.398, "structure_is_from": "the Materials Project"}, {"formula": "Ca3AlN3", "space_group": "P2_1/c", "share_of_atoms": 0.389, "formation_energy_eV_per_atom": -1.209, "structure_is_from": "the Materials Project"}], "energy_above_that_mixture_meV_per_atom": -10}, "measured": ["Measured at an unlisted temperature: a = 10.606 Å, b = 8.260 Å, c = 5.517 Å and β = 92.10° (Ludwig et al., Inorganic Chemistry, 2000; COD 4321679). The relaxed volume is 1.3% smaller. In the measured cell, the relaxed fractional coordinates put every atom within 0.02 Å of its measured place.", "Measured on Ca3Al2N4 (monoclinic, first polymorph): density 3.097 g/cm³ (single crystal, calculated from X-ray cell).", "Measured: volume 13.42 Å³/atom (293 K, diffraction)."], "notes_on_the_results": {"notes": ["Through its 6 N, Ca1 shares faces with 2 Ca, edges with 2 Ca and 4 Al, and corners with 10 Ca (Ca–N–Ca 114 to 154°) and 4 Al. Through its 6 N, Ca2 shares a face with 1 Ca, edges with 6 Ca and 3 Al, and corners with 7 Ca (Ca–N–Ca 114 to 165°) and 6 Al. Through its 4 N, Al shares edges with 5 Ca and 1 Al, and corners with 8 Ca and 2 Al (Al–N–Al 126°).", "Another structure of this formula, a measured one (COD 4321678) in space group P2_12_12_1, lies 5 meV per atom below the crystal, which counts as a tie, and its volume is about 3% larger.", "The relaxed crystal is itself among the listed phases, one from the Materials Project, and the Materials Project or the COD lists a sample in its space group.", "No moments survive from a start with parallel spins.", "The band gap is direct, at Γ."]}, "run_times": {"relaxation_and_ground_state": ["r²SCAN single point, 2 runs (18 atoms): 10 s (36 k-points, spin-polarised) and 23 s (180 k-points) on 4 vCPUs (Intel Xeon 6975P-C).", "r²SCAN relaxation (18 atoms, 36 k-points, 5 steps): 10 s on 4 vCPUs (Intel Xeon 6975P-C).", "r²SCAN single point with band energies, 2 runs (18 atoms, 48 k-points): 11 s (bands at 5 k-points) and 34 s (bands at 83 k-points) on 4 vCPUs (Intel Xeon Platinum 8488C).", "Together these used 5.9 vCPU-minutes."]}}